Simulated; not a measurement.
{"property": "adsorption energy", "adsorbate": "EtOH", "adsorbate_name": "ethanol", "adsorbate_formula": "C2H6O", "surface": "Ir(111), with a quarter layer of O in fcc hollows (2×2)", "series": ["Adsorption of water and the alcohols, ROH, on Ir(111), with a quarter layer of O in fcc hollows (2×2), changing the group R", "Adsorption of ethyl compounds, EtX, on Ir(111), with a quarter layer of O in fcc hollows (2×2), changing the head group X", "Adsorption of EtOH on metals with adsorbed O, changing the metal, with its usual cover of O"], "definition": "The energy of the slab with one adsorbate, less those of the relaxed clean slab and the free adsorbate, so that a negative one means binding. It has no zero-point, thermal or spin–orbit term.", "method": "Plane-wave PAW DFT, with a dipole correction and Gaussian smearing of 0.2 eV, extrapolated to none. r²SCAN+rVV10 relaxed the slabs at a cutoff of 570 eV with a shifted 2×2 mesh, and their energies are single points with a shifted 3×3 mesh. rev-vdW-DF2 and vdW-DF2 each relaxed the lowest structure and its references again, with no search of its own (so a looser form may be lower in it) and with the slab scaled to its own lattice, at 510 eV (570 for vdW-DF2). The free adsorbate is in a box, at Γ with 0.01 eV of smearing, relaxed from a conformer that the learned potential OrbMol chose. The DFT code's cutoffs are the middle of a smooth edge, and its single points have its search for lower electronic states. The slab's runs have no spin.", "slab": "The slab was cut from the bulk crystal, with 4 atomic layers. The lowest 2 are held at the bulk's places. Its cell has 64 Ir and 4 O, and one adsorbate on one side, which is 0.98 per nm².", "search": "The learned potential PET-MAD with D3 and another learned potential proposed poses from 240 starts and 48 further moves. DFT took a few steps in 10 trials, and went on to relax 5. The search was for the whole molecule, and didn't look for its reactions, whose products may lie much lower. Starts were put in contact, so a barrier may lie between the gas and a structure here.", "known_errors": "This sort of face wasn't checked against measurements. On others r²SCAN+rVV10 mostly bound small adsorbates too strongly, with mean errors of 23% for atoms, radicals and CO on bare metals, 31% for other molecules there and 41% on bare conducting compounds. Against the RPA on its own structures, on Cu, Ru, Mo and TiN, r²SCAN+rVV10 bound molecules more strongly by 0.42 eV on average (44%, in 38 cases), and atoms and radicals by 0.45 eV (12%, in 17). rev-vdW-DF2 did so by 21% and 13%. In 70 random cases, two searches that were at least as thorough as this one differed by over 0.05 eV in five (by up to 1.2 eV, or about 50%), and in a sixth only one of them found a minimum with the molecule whole. So a lower structure is missed in a few per cent or more. In 25 cases, 1.3 to 2 times the area moved the energy by 0.02 eV on average (1%), and 0.19 at most. On ten metallic faces two more held layers moved CO's and O's energies by 0.06 eV on average (2%), and by 0.13 at most. ", "adsorption_energy_eV": {"r²SCAN+rVV10": -1.15, "rev-vdW-DF2": -0.94, "vdW-DF2": -0.71}, "agreement": "The 3 functionals agree on the sign. They span 0.44 eV, or 38% of r²SCAN+rVV10's value.", "log10_of_the_desorption_rate_per_s": {"about": "Only an estimate, which takes the binding energy for the barrier. Its prefactor of 1e16 per second is assumed, and could be off by two or three powers of ten. Each 0.1 eV of error in the energy is about another, and r²SCAN+rVV10 mostly binds too strongly, so the true rate is probably higher, and may lie outside the range. A reaction may come first.", "150 °C": {"r²SCAN+rVV10": 2, "range_over_the_functionals": [2, 8]}, "300 °C": {"r²SCAN+rVV10": 6, "range_over_the_functionals": [6, 10]}}, "in_r²SCAN+rVV10": {"geometry": {"about": "A bond here is a distance within 0.4 Å of the sum of two covalent radii, or 0.3 Å with H.", "binding": "Its O is bonded to 1 Ir of the surface. It donates 1 hydrogen bond.", "bonds_to_the_surface": {"adsorbate O (which had bonds to 1 C and 1 H) to surface Ir": {"ang": [2.21], "bond_index_ICOBI": [0.25]}}, "hydrogen_bonds_ang": [{"adsorbate O–H···O": 2.06}], "height_of_its_lowest_O_over_the_outermost_O_ang": 0.97, "its_most_changed_bonds_free_and_adsorbed_ang": {"C–O": [[1.426, 1.463]], "O–H": [[0.96, 0.972]]}, "angles_free_and_adsorbed_deg": {"at its bonded O": [[108.3], [108.7]]}, "largest_move_in_the_slab_but_for_H_ang": {"Ir": 0.07}, "shortest_distance_to_its_periodic_images_ang": 7.71}, "parts_of_the_energy_eV": {"straining_the_slab": 0.08, "straining_the_adsorbate": 0.06, "joining_the_two_in_those_shapes": -1.29}, "rVV10's_term_within_the_whole_eV": -0.37, "bader_charges_e": {"net_on_the_adsorbate's_atoms": 0.13, "at_its_closest_bonds_before_and_after": {"adsorbate O (which had bonds to 1 C and 1 H)": [-1.11, -1.1], "surface Ir": [-0.06, 0.12]}}, "dipole_of_the_free_adsorbate_debye": 1.54, "work_function_clean_and_covered_eV": [5.76, 4.8], "d_band_centre_of_the_clean_site_from_the_fermi_level_eV": {"Ir": -2.27}, "other_relaxed_structures": [{"binding": "1 of its H is bonded to 1 Ir of the surface. It donates 1 hydrogen bond.", "closest_bonds": ["adsorbate H (which had bonds to 1 C) to surface Ir, 1.81 Å"], "energy_from_the_same_zero_eV": -0.85}], "structure": {"about": "In Å, from the slab's nearest atom, with z along the outward normal.", "cell_ang": [[10.844, 0.0, 0.0], [-5.422, 9.391, 0.0], [0.0, 0.0, 29.0]], "adsorbate": ["C 4.19 -2.22 2.30", "C 3.25 -1.09 1.99", "O 2.31 -1.52 0.95", "H 4.80 -2.47 1.42", "H 3.65 -3.11 2.61", "H 4.87 -1.91 3.10", "H 2.63 -0.83 2.85", "H 3.77 -0.20 1.64", "H 1.51 -0.97 1.00"], "nearest_atoms_of_the_slab": ["O 0.00 0.00 0.00", "Ir 2.67 -1.54 -1.24", "O 5.40 0.03 -0.03", "Ir -0.06 -1.61 -1.26", "Ir 5.40 -1.61 -1.24", "Ir 1.37 0.86 -1.25", "Ir 3.98 0.85 -1.24", "Ir 4.09 -3.87 -1.24", "O 2.67 -4.67 -0.03", "Ir 1.26 -3.87 -1.24", "Ir 6.69 -3.86 -1.23"]}}, "as_the_other_functionals_relaxed_it": {"rev-vdW-DF2": {"lattice_longer_by_percent": 0.6, "bond_from_its_O_to_Ir_ang": 2.24}, "vdW-DF2": {"lattice_longer_by_percent": 4.0, "bond_from_its_O_to_Ir_ang": 2.4}}, "orbital_levels_from_the_vacuum_eV": {"about": "An empty level within 1.2 eV of the vacuum is left out.", "r²SCAN+rVV10": {"free_adsorbate": {"highest_filled": -6.51}}}, "runs_below": "They are those on the slab with its adsorbate, and any that ran out of memory. The references' had like inputs, and are left out with their warnings. The first steps were stopped after six on purpose, which the DFT code can call a failure.", "run_times": ["relaxations with a learned potential, and not DFT (77 atoms): 24 s on one shared H100.", "search for poses with the learned potential PET-MAD-S 1.6.0 and D3 (77 atoms): 1,333 s on 16 vCPUs (AMD EPYC).", "r²SCAN+rVV10 first steps from several poses in the DFT code, 3 runs (77 atoms): 444 to 1,311 s each on 8 vCPUs (AMD EPYC, Intel Xeon).", "r²SCAN+rVV10 relaxation, 5 runs (77 atoms): 94 to 703 s each on 8 vCPUs (AMD EPYC, Intel Xeon).", "r²SCAN+rVV10 single point, 4 runs (77 atoms): 370 to 2,161 s each on 8 vCPUs (AMD EPYC, Intel Xeon).", "rev-vdW-DF2 relaxation (77 atoms): 221 s on 8 vCPUs (Intel Xeon).", "rev-vdW-DF2 single point (77 atoms): 131 s on 8 vCPUs (AMD EPYC).", "vdW-DF2 relaxation (77 atoms): 347 s on 8 vCPUs (AMD EPYC).", "vdW-DF2 single point (77 atoms): 224 s on 16 vCPUs (Intel Xeon)."]}